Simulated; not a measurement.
{"formula": "C6H12FeN8O8", "space_group": "P-1", "property": "dielectric response", "method": {"name": "r²SCAN perturbation theory for the field, and r²SCAN+rVV10 finite displacements for the vibrations, at 0 K", "program": "dft", "known_error": "In our tests against measurements, in r²SCAN, electronic permittivities under 5, in transition metals' compounds, were typically 10% off (4 crystals), and static ones under 20 were 4% off (85, mostly measured at room temperature), but no tested crystal was molecular or hydrogen-bonded."}, "notes": ["Any group that turns in the real crystal, and would add to the static permittivity, is held here in one orientation.", "The indices and the reflectance, at normal incidence, hold well below the gap and above the vibrations, and the polarisability is by Clausius and Mossotti's relation. A single permittivity is a mean over directions, and the single index and the reflectance follow from the mean electronic permittivity. The principal indices are listed lowest first, and the birefringence is their spread.", "Tensors have x along a and y in the plane of a and b, and a Born tensor is that of the atom at its site's listed position, with a row for each direction of the field. An element's sites are numbered in the structure's order.", "The listed frequencies are harmonic, at Γ and transverse, with each degenerate set given once. Stability away from Γ wasn't calculated.", "The remaining notes are on the crystal's structure and ground state.", "The gap in r²SCAN+rVV10 is typically 20 to 30% too narrow, by our tests."], "caution": "Some of these results are doubtful; see the notes after them.", "values": {"static_permittivity": 5.03, "electronic_permittivity": 3.69, "ionic_permittivity": 1.34, "refractive_index": 1.92, "principal_refractive_indices": [1.488, 2.02, 2.182], "birefringence": 0.694, "reflectance_below_the_gap": 0.099, "electronic_polarisability_Å3_per_formula_unit": 37.0, "static_permittivity_tensor": [[3.54, -0.42, 0.79], [-0.42, 5.69, 0.47], [0.79, 0.47, 5.85]], "electronic_permittivity_tensor": [[2.52, -0.39, 0.57], [-0.39, 4.29, 0.49], [0.57, 0.49, 4.24]], "born_charges_e": [{"site": "Fe", "mean": -0.97, "tensor": [[1.15, 1.04, -0.63], [0.78, -1.73, -0.46], [0.03, -0.11, -2.33]]}, {"site": "C1", "mean": -0.04, "tensor": [[-0.15, 0.33, -0.06], [0.15, -0.01, 0.1], [-0.17, 0.31, 0.04]]}, {"site": "C2", "mean": 0.0, "tensor": [[0.15, -0.25, 0.05], [-0.01, -0.23, -0.05], [0.12, -0.37, 0.08]]}, {"site": "C3", "mean": 0.59, "tensor": [[0.36, 0.03, 0.4], [0.11, 0.11, 0.22], [0.33, 0.03, 1.3]]}, {"site": "O1", "mean": -0.91, "tensor": [[-0.38, -0.12, 0.02], [-0.01, -2.02, 0.54], [-0.11, -0.65, -0.33]]}, {"site": "O2", "mean": -0.96, "tensor": [[-1.12, -0.27, 0.12], [-0.2, -0.61, 0.14], [0.07, 0.09, -1.14]]}, {"site": "O3", "mean": -1.46, "tensor": [[-0.69, -0.11, -0.73], [-0.22, -0.64, -0.49], [-0.88, -0.39, -3.04]]}, {"site": "O4", "mean": -1.17, "tensor": [[-0.99, 0.07, 0.17], [0.14, -1.3, 0.15], [-0.08, 0.18, -1.22]]}, {"site": "N1", "mean": 0.45, "tensor": [[0.08, -0.38, 0.09], [-0.31, 1.18, -0.1], [0.07, 0.07, 0.1]]}, {"site": "N2", "mean": 0.19, "tensor": [[-0.28, -0.02, 0.12], [-0.05, -0.09, 0.22], [-0.06, 0.05, 0.95]]}, {"site": "N3", "mean": -1.22, "tensor": [[-0.5, -0.16, -0.53], [-0.17, -1.23, -0.53], [-0.63, -0.66, -1.93]]}, {"site": "N4", "mean": 2.08, "tensor": [[0.54, 0.45, 0.76], [0.42, 2.72, 0.15], [0.96, 1.48, 2.99]]}, {"site": "H1", "mean": 0.19, "tensor": [[0.28, 0, 0.04], [0.03, 0.11, 0.02], [0.05, -0.01, 0.17]]}, {"site": "H2", "mean": 0.14, "tensor": [[0.16, 0.04, -0.03], [0.05, 0.12, -0.05], [0.04, 0, 0.15]]}, {"site": "H3", "mean": 0.77, "tensor": [[0.4, 0.11, -0.41], [0.07, 0.43, -0.34], [-0.3, -0.36, 1.47]]}, {"site": "H4", "mean": 0.57, "tensor": [[0.6, -0.27, 0.09], [-0.36, 0.73, -0.29], [0.29, -0.43, 0.37]]}, {"site": "H5", "mean": 0.62, "tensor": [[0.37, -0.06, -0.11], [-0.1, 1.1, 0.3], [-0.13, 0.37, 0.39]]}, {"site": "H6", "mean": 0.64, "tensor": [[0.58, 0.09, 0.32], [0.08, 0.51, 0.25], [0.4, 0.34, 0.83]]}], "infrared_active_frequencies_cm-1": [59, 81, 110, 126, 149, 165, 196, 207, 217, 241, 260, 315, 328, 357, 401, 408, 423, 505, 519, 521, 530, 552, 576, 621, 636, 646, 745, 775, 846, 858, 966, 999, 1078, 1091, 1122, 1138, 1217, 1278, 1284, 1449, 1471, 1510, 1637, 1665, 2277, 2952, 3215, 3266, 3489, 3531, 3630], "permittivity_that_each_adds": [0.07, 0.1, 0.0, 0.06, 0.02, 0.05, 0.02, 0.06, 0.06, 0.03, 0.03, 0.09, 0.05, 0.01, 0.01, 0.05, 0.02, 0.0, 0.0, 0.03, 0.12, 0.01, 0.02, 0.06, 0.03, 0.03, 0.0, 0.01, 0.01, 0.01, 0.0, 0.0, 0.01, 0.0, 0.0, 0.0, 0.02, 0.09, 0.01, 0.01, 0.04, 0.0, 0.01, 0.0, 0.0, 0.03, 0.0, 0.0, 0.01, 0.02, 0.01], "other_optical_frequencies_cm-1": [56, 94, 98, 114, 124, 143, 151, 164, 183, 217, 228, 268, 291, 307, 340, 355, 465, 506, 518, 554, 560, 620, 640, 698, 707, 720, 750, 764, 778, 857, 900, 968, 990, 1054, 1067, 1224, 1246, 1276, 1354, 1473, 1536, 1635, 1641, 1670, 2274, 2978, 3216, 3268, 3494, 3530, 3631], "highest_polar_longitudinal_frequency_cm-1": 3645}, "structure": {"cell": {"a": 6.52, "b": 6.706, "c": 8.409, "alpha": 109.97, "beta": 89.68, "gamma": 107.39}, "sites": [["Fe", "1a", 0, 0, 0], ["C", "2i", 0.1384, 0.6901, 0.1041], ["C", "2i", 0.1464, 0.4863, 0.1027], ["C", "2i", 0.1182, 0.2045, 0.3826], ["O", "2i", 0.3194, 0.6101, 0.5243], ["O", "2i", 0.3126, 0.0683, 0.9848], ["O", "2i", 0.3615, 0.5623, 0.7654], ["O", "2i", 0.4199, 0.068, 0.6873], ["N", "2i", 0.0072, 0.2929, -0.0015], ["N", "2i", 0.0575, 0.1221, 0.2381], ["N", "2i", 0.1782, 0.2709, 0.5456], ["N", "2i", 0.2906, 0.4911, 0.6139], ["H", "2i", 0.2532, 0.8417, 0.189], ["H", "2i", 0.266, 0.4804, 0.188], ["H", "2i", 0.3584, 0.0798, 0.8732], ["H", "2i", 0.3258, 0.1246, 0.6366], ["H", "2i", 0.3837, 0.9087, 0.6206], ["H", "2i", 0.4157, 0.1856, 0.0767]], "relaxed_in": "r²SCAN+rVV10", "starting_structure": "a measured one from the Crystallography Open Database"}, "ground_state": {"method": "r²SCAN+rVV10", "program": "dft", "energy_above_hull_meV_per_atom": 387, "magnetic_order": "none"}, "notes_on_the_results": {"notes": ["Of the 1.34 that the ions add to the mean permittivity, 0.12 comes from the vibration at 530 cm⁻¹ (kinetic energy 75% H and 12% C). The lowest vibration that adds 0.1 or more is at 81 cm⁻¹ (58% O and 24% N), and adds 0.10. The polar vibrations' mean frequency, weighted by what each adds and taken over inverse squares, is 205 cm⁻¹. That leaves out those under 81 cm⁻¹, which together add only 0.07.", "The lowest optical vibration's kinetic energy is 59% O and 32% N, and the highest one's 94% H.", "A proton lies in a short hydrogen bond, which harmonic vibrations describe poorly.", "The structure's symmetry forbids piezoelectricity.", "The remaining notes are on the crystal's structure and ground state.", "Its volume ends 12% smaller and its cell's b ends 7% shorter than in the measured structure from which it began. The calculation leaves out thermal and zero-point expansion.", "An atom of Fe has a shortest bond of 1.88 Å, against 2.08 in the starting structure. So it may have ended in a lower spin state than the real crystal's, and then the structure, moments and gap aren't the real one's."]}, "run_times": {"this_property": ["r²SCAN+rVV10 finite-difference Γ-point phonons with their ground state (35 atoms, 48 k-points): 15 min on 16 vCPUs (Intel Xeon).", "r²SCAN DFPT permittivity and Born charges with their ground state (35 atoms, 48 k-points, further k-points of its own for the field's response): 80 s on 16 vCPUs (Intel Xeon).", "Together these used 4.3 vCPU-hours."]}}